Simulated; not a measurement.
{"material": "amorphous Zn₇₀In₃₀ oxide", "family": "amorphous oxide semiconductors", "design": {"base": "Zn", "second": "In", "second_percent": 30, "third": null, "third_percent": 0, "fourth": null, "fourth_percent": 0}, "nominal_atomic_percent": {"In": 13.95, "O": 53.49, "Zn": 32.56}, "method": "One cell of this glass, which learned potentials quenched from the melt and DFT then relaxed. One cell's values scatter about the glass's. Springs kept the hot anions from pairing. So fast a quench leaves more disorder than a real glass has, and the composition may really crystallise or unmix. VASP then calculated the cells in r²SCAN+rVV10 at one k-point, without spin. A cell counts as relaxed if no force is over 0.15 eV/Å. A learned potential proposes how the ions follow a strain or a field, and directions in which it slides are pinned. That can leave one cell's modulus a fifth too high. The moduli are Voigt's averages, an upper bound. Neighbours are counted within 1.32 times the cation's usual distance to its three nearest anions, and their means are over the cations. The mean bond length averages each kind of bond's median. The formation energy is from the elements' crystals and molecules, whose runs had their own cutoff and k-meshes, with no correction. The electrons' responses are plain r²SCAN's. The spectrum is of independent electrons on a finer mesh, with the empty bands raised by HSE06's shift. Tauc's line is fitted where α is 30,000 to 200,000 per cm, and no gap is given where it ends well below the cells' lowest transitions. The index is at 633 nm, from ε∞ in a finite field, with that spectrum's dispersion.", "check_against_measurements": {"summary": "Against measurements on dense films and bulk glasses of oxides and oxynitrides, this method's mean error, and its root-mean-square error in a change, were: density 1% low and 5% (45 cases); Young's modulus 18% low and 21% (29 cases); index 1% high and 3% (34 cases); dielectric constant κ 3% low and 37% (76 cases); Tauc gap 13% low and 23% (31 cases, and 1 with no value). Over amorphous materials of all sorts, they were 1% high and 2% for 50 bond lengths, and 1% high and 13% for 53 coordination numbers. No formation energy or thermal conductivity was compared.", "properties": {"density": {"bar": "met", "least_change_taken_as_resolved": "12%"}, "Young's modulus": {"bar": "missed, with an error in a change of 21% (23% among films), against a bar of 11% and 64% for predicting no change", "least_change_taken_as_resolved": "26%"}, "refractive index": {"bar": "missed, with an error in a change of 4.1% among films, against a bar of 3.5% and 19% for predicting no change", "least_change_taken_as_resolved": "7%"}, "dielectric constant κ": {"bar": "missed, with an error in a change of 37% (45% among films), against a bar of 15% and 90% for predicting no change", "least_change_taken_as_resolved": "57%"}, "mean bond length": {"bar": "missed, with an error in a change of 2.7% among films, against a bar of 2% and 22% for predicting no change", "least_change_taken_as_resolved": "4%"}, "mean coordination number": {"bar": "missed, with an error in a change of 13% (15% among films), against a bar of 10% and 69% for predicting no change", "least_change_taken_as_resolved": "17%"}}}, "atoms_in_the_cell": {"In": 14, "O": 54, "Zn": 33}, "density_g_per_cm3": 6.205, "youngs_modulus_gpa": 101.348, "mean_coordination": 4.574, "mean_bond_length_angstrom": 2.054, "formation_energy_ev_per_atom": -1.619, "bulk_modulus_gpa": 116.508, "shear_modulus_gpa": 37.397, "failures": [], "structure_from_the_learned_potential": {"cubic_cell_side_angstrom": 10.754, "positions_angstrom": {"In": [[5.596, 5.387, 10.608], [1.188, 4.03, 4.309], [10.699, 3.248, 1.511], [6.732, 2.962, 2.333], [9.792, 8.189, 2.751], [10.175, 6.725, 6.389], [2.874, 10.229, 9.59], [8.368, 5.495, 2.205], [4.681, 2.5, 9.93], [10.7, 9.27, 8.433], [3.343, 4.291, 6.837], [2.411, 4.862, 9.95], [5.957, 8.427, 1.311], [4.473, 0.655, 1.741]], "O": [[7.768, 7.54, 2.599], [6.16, 5.069, 1.854], [7.027, 9.492, 5.442], [4.037, 6.303, 9.548], [6.526, 9.747, 8.504], [5.738, 1.471, 8.524], [0.893, 5.72, 8.633], [4.73, 2.426, 3.03], [5.718, 9.976, 2.747], [3.701, 8.619, 4.955], [5.3, 3.799, 6.107], [8.573, 3.626, 1.138], [10.51, 1.149, 1.693], [5.85, 6.601, 4.586], [10.642, 4.995, 2.796], [6.095, 1.654, 0.695], [1.791, 8.393, 9.521], [3.331, 1.129, 10.747], [9.454, 7.851, 4.83], [9.101, 7.643, 8.063], [6.724, 7.176, 10.459], [1.073, 8.064, 2.46], [4.183, 7.471, 2.01], [4.476, 9.06, 10.482], [0.906, 8.311, 6.788], [3.24, 6.283, 6.733], [7.613, 1.39, 3.461], [7.5, 9.767, 0.615], [1.697, 2.708, 2.671], [5.237, 0.739, 5.602], [0.665, 3.622, 10.382], [2.938, 5.162, 3.394], [1.747, 6.298, 0.563], [2.568, 2.842, 5.53], [6.26, 7.15, 7.442], [0.507, 5.009, 6.001], [9.426, 10.287, 7.045], [9.323, 10.089, 3.418], [1.084, 10.741, 4.971], [8.402, 5.303, 6.256], [0.144, 2.37, 7.535], [9.011, 4.714, 8.923], [7.94, 2.202, 6.473], [2.992, 3.257, 8.62], [10.037, 9.198, 10.47], [9.579, 6.706, 0.756], [3.939, 4.036, 0.455], [2.861, 10.43, 2.542], [3.356, 10.097, 7.582], [6.363, 3.939, 9.32], [8.698, 1.393, 9.646], [7.742, 4.211, 3.825], [0.872, 0.321, 9.37], [10.368, 2.525, 4.644]], "Zn": [[3.314, 7.513, 0.176], [2.124, 7.166, 7.983], [10.099, 9.757, 5.281], [0.955, 1.637, 5.951], [6.66, 5.006, 5.297], [5.544, 8.089, 9.014], [7.207, 0.78, 5.32], [1.518, 6.125, 2.45], [7.408, 7.828, 4.533], [2.947, 8.622, 3.122], [1.305, 2.177, 9.137], [10.309, 5.581, 10.098], [5.182, 9.8, 4.622], [4.762, 5.962, 3.104], [0.655, 7.953, 0.388], [6.975, 0.342, 9.914], [8.905, 3.588, 5.348], [9.567, 1.283, 3.441], [10.562, 4.256, 7.714], [7.745, 5.984, 8.022], [1.392, 0.745, 2.936], [6.428, 2.937, 7.483], [3.369, 3.585, 2.227], [4.766, 7.219, 6.104], [2.336, 9.545, 6.021], [5.154, 10.744, 7.439], [10.071, 0.41, 10.714], [8.436, 8.114, 10.491], [7.617, 10.526, 2.384], [8.169, 3.268, 9.971], [4.401, 2.31, 4.941], [9.197, 1.35, 7.742], [7.734, 8.931, 7.242]]}}, "structure_relaxed_by_dft": {"cubic_cell_side_angstrom": 10.74, "positions_angstrom": {"In": [[5.59, 5.389, 10.597], [1.182, 4.022, 4.309], [10.687, 3.241, 1.508], [6.722, 2.956, 2.328], [9.777, 8.192, 2.732], [10.164, 6.715, 6.388], [2.872, 10.223, 9.581], [8.369, 5.487, 2.208], [4.672, 2.507, 9.909], [10.688, 9.262, 8.433], [3.331, 4.298, 6.818], [2.405, 4.886, 9.929], [5.974, 8.41, 1.316], [4.461, 0.644, 1.724]], "O": [[7.756, 7.533, 2.589], [6.165, 5.055, 1.845], [7.026, 9.478, 5.439], [4.048, 6.34, 9.527], [6.513, 9.712, 8.506], [5.715, 1.461, 8.507], [0.88, 5.738, 8.623], [4.722, 2.416, 3.014], [5.711, 9.968, 2.736], [3.697, 8.605, 4.944], [5.279, 3.799, 6.088], [8.565, 3.617, 1.135], [10.492, 1.151, 1.704], [5.847, 6.599, 4.576], [10.618, 4.994, 2.798], [6.08, 1.652, 0.686], [1.795, 8.387, 9.513], [3.307, 1.152, 10.726], [9.452, 7.82, 4.811], [9.095, 7.634, 8.09], [6.711, 7.167, 10.433], [1.073, 8.053, 2.466], [4.204, 7.452, 2.006], [4.473, 9.095, 10.505], [0.89, 8.308, 6.773], [3.247, 6.291, 6.723], [7.599, 1.395, 3.454], [7.5, 9.747, 0.608], [1.692, 2.707, 2.67], [5.221, 0.729, 5.588], [0.669, 3.644, 10.372], [2.936, 5.148, 3.412], [1.781, 6.3, 0.58], [2.552, 2.832, 5.536], [6.267, 7.15, 7.422], [0.534, 5.014, 6.001], [9.409, 10.265, 7.049], [9.309, 10.078, 3.419], [1.082, 10.725, 4.959], [8.405, 5.311, 6.238], [0.143, 2.358, 7.543], [8.99, 4.684, 8.893], [7.928, 2.198, 6.462], [2.987, 3.276, 8.613], [10.037, 9.179, 10.478], [9.563, 6.689, 0.751], [3.934, 4.055, 0.442], [2.843, 10.402, 2.497], [3.37, 10.014, 7.58], [6.345, 3.943, 9.295], [8.676, 1.377, 9.642], [7.732, 4.206, 3.819], [0.877, 0.315, 9.357], [10.359, 2.527, 4.652]], "Zn": [[3.314, 7.535, 0.192], [2.136, 7.182, 7.967], [10.072, 9.733, 5.284], [0.947, 1.625, 5.962], [6.646, 5.001, 5.293], [5.494, 8.066, 9.002], [7.194, 0.774, 5.307], [1.518, 6.115, 2.46], [7.416, 7.807, 4.533], [2.95, 8.601, 3.109], [1.311, 2.177, 9.141], [10.267, 5.558, 10.077], [5.184, 9.776, 4.603], [4.765, 5.939, 3.102], [0.659, 7.924, 0.385], [6.949, 0.336, 9.9], [8.885, 3.586, 5.342], [9.55, 1.287, 3.454], [10.557, 4.242, 7.698], [7.724, 5.959, 8.012], [1.392, 0.742, 2.95], [6.41, 2.932, 7.462], [3.361, 3.583, 2.21], [4.772, 7.236, 6.095], [2.33, 9.533, 6.0], [5.16, 10.709, 7.416], [10.05, 0.4, 10.72], [8.428, 8.097, 10.43], [7.615, 10.521, 2.37], [8.145, 3.252, 9.958], [4.374, 2.294, 4.925], [9.179, 1.347, 7.738], [7.711, 8.897, 7.236]]}}, "run_times": ["melt and quench on the learned potential PET-MAD-S 1.6 (with VASP's single points, to correct its pressure), 6 runs (99 to 101 atoms): 2,963 to 4,741 s each on 16 vCPUs (AMD EPYC).", "r²SCAN+rVV10 relaxation in VASP, 6 runs (99 to 101 atoms): 772 to 3,770 s each on 16 vCPUs (AMD EPYC, Intel Xeon).", "r²SCAN response to a field in VASP, 4 runs (99 to 101 atoms): 1,442 to 5,661 s each on 16 vCPUs (AMD EPYC, Intel Xeon).", "r²SCAN+rVV10 force constants in VASP, 4 runs (99 to 101 atoms): 1,260 to 2,237 s each on 16 vCPUs (AMD EPYC, Intel Xeon).", "r²SCAN+rVV10 elastic constants in VASP, 6 runs (99 to 101 atoms): 2,225 to 3,474 s each on 16 vCPUs (AMD EPYC, Intel Xeon).", "HSE06 levels in VASP, 4 runs (99 to 101 atoms): 221 to 447 s each on 16 vCPUs (AMD EPYC, Intel Xeon).", "r²SCAN optical spectrum in VASP, 4 runs (99 to 101 atoms): 1,137 to 3,529 s each on 16 vCPUs (AMD EPYC, Intel Xeon).", "r²SCAN response to a field in VASP (again, by damped steps, as the Born charges had missed their sum rule) (101 atoms): 6,848 s on 16 vCPUs (AMD EPYC)."]}